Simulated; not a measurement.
{"step": "CCH2OH* + O* → CCHOH* + OH*", "face": "Ru(0001)", "about": "Part of a network of reactions for the thermal atomic layer deposition of Ru on itself. The slab was cut from the crystal at rev-vdW-DF2's lattice (a = 2.711, c = 4.276 Å), and is 6.4 Å thick, with its lowest 50% of atoms held. In rev-vdW-DF2's tests of this slab with Cl, CO and an adatom, a finer k-mesh than the energies' moved an energy of adsorption by up to 0.01 eV (0.5%), a wider cell (where the site was the same) by 0.01 eV (0.6%), and more held layers by 0.07 eV (3.3%), where the percentages are of those energies' mean size.", "method": "Plane-wave PAW DFT in our DFT code. rev-vdW-DF2 made the structures and vibrations, from starts that learned potentials proposed, and r²SCAN+rVV10, optB88-vdW and RPBE are single points on those structures. optB88-vdW is close kin to rev-vdW-DF2, so their agreement shows little, and RPBE has no dispersion, so it binds large fragments too weakly. A star marks what is adsorbed. Each fragment is alone in its cell on a clean face, where a film that grows is crowded and rough. Energies are electronic, with no zero-point energy unless they say so. The slab is Ru64, with its lowest 32 atoms held, in a cell of 1.02 nm² by 22.5 Å, with a dipole correction. Its k-mesh is 2×2 shifted for structures and 3×3 shifted for energies, which are extrapolated from a Gaussian smearing of 0.2 eV. Each energy had a search for lower electronic states. rev-vdW-DF2's also tested for a magnet, and the other methods have spin only where it found one. Wavenumbers are with the slab held still, so by the reduced mass the stretch of a bond to one of its atoms is too low, by up to about half where that atom is much the lighter. Reactants and products are each at their lowest found, and apart, from runs that aren't among those timed here. Atoms count as bonded within 1.22 times the sum of their covalent radii plus 0.1 Å, and hollows of different stacking aren't told apart.", "search": "The learned potential PET-MAD began 18 scans and 40 guesses with the bonds half made, and refined the lowest, which it also tried at 24 other places. Another learned potential climbed from 32 copies of the lowest tops. DFT tried 3 of the lowest paths, and a lower one may exist. Moves between sites and conformers are taken to be faster than the step. One calculator jumped between all these structures, which is the likely cause of any warning on its trajectory's energy.", "known_errors": ["Against 15 barriers of small molecules on Ru, Rh, Ir and NiAl, derived from measurements (three are those of functionals that match molecular beams, one of them RPBE), the mean absolute error was 0.41 eV (46% of the mean size) in rev-vdW-DF2, 0.50 (55%) in r²SCAN+rVV10, 0.35 (39%) in optB88-vdW and 0.16 (18%) in RPBE. On average rev-vdW-DF2 put the 7 from the gas 0.56 eV (77%) too low, the 5 splittings on the surface 0.29 eV (31%) too low and the 3 recombinations 0.28 eV (22%) too high. In rev-vdW-DF2, 29 differences between them of over 0.2 eV (0.87 on average) were 58% off, and 86% had the right sign. So rev-vdW-DF2 missed our pass mark (0.2 eV and 25%, with differences under 50% off and 85% right in sign). RPBE met it. Trends between faces are barely tested. No measured case had a halogen, a precursor or a large ligand, or was on Mo or a silicide.", "A random 162 steps were searched again on PET-MAD alone, about three times as hard and from another seed. In rev-vdW-DF2 its top was over 0.1 eV lower (about 14% of a typical barrier) in 24, and that much higher in 11. Only 10 of the lower ones were converged saddles that lead to the products, and those were at most 0.5 eV lower.", "As a test of the program alone, VASP made r²SCAN+rVV10 single points on the same structures for 1099 steps of smaller fragments without spin. Its barriers differed from our DFT code's by a mean 0.004 eV (0.6% of their mean size), and by at most 0.03."], "outcome": "The top is a saddle that was converged on DFT's forces, with a negative curvature along its mode. DFT relaxations from its two sides gave the structures before and after it. Those could stop at 0.05 eV/Å, so either may be a shelf and no true minimum.", "top_above_the_reactants_eV": {"rev-vdW-DF2": 1.35, "r²SCAN+rVV10": 1.56, "optB88-vdW": 1.41, "RPBE": 1.27, "range": "0.29 eV, 21% of their mean size (0.21 eV without RPBE)"}, "reaction_energy_eV": {"rev-vdW-DF2": 0.28, "r²SCAN+rVV10": 0.36, "optB88-vdW": 0.33, "RPBE": 0.22, "range": "0.14 eV, 47% of their mean size (0.08 eV without RPBE)", "signs": "agree"}, "rates": {"about": "By transition-state theory, at kT/h over the highest in free energy of the top and the two sides, with no tunnelling, diffusion or count of equivalent paths. Where two fragments meet, a constant is per site, and is to be multiplied by both coverages. The adsorbate's atoms vibrate harmonically on a rigid slab, with imaginary modes and those under 50 cm⁻¹ raised to that, which understates the entropy of what is loosely bound.", "°C": [200, 300, 400], "forward": {"rev-vdW-DF2_zero_point_change_to_the_top_eV": -0.17, "rev-vdW-DF2_prefactor_over_the_top_at_300_°C_per_s": "8.2e+12", "log10_rate_constant_per_s": {"rev-vdW-DF2": [0.2, 2.5, 4.1], "r²SCAN+rVV10": [-1.9, 0.7, 2.6], "optB88-vdW": [-0.4, 2.0, 3.7], "RPBE": [1.1, 3.2, 4.7], "range": [3.0, 2.5, 2.1], "range_without_RPBE": [2.1, 1.8, 1.5]}}, "backward": {"rev-vdW-DF2_zero_point_change_to_the_top_eV": -0.13, "rev-vdW-DF2_prefactor_over_the_top_at_300_°C_per_s": "2.4e+12", "log10_rate_constant_per_s": {"rev-vdW-DF2": [2.3, 4.1, 5.3], "r²SCAN+rVV10": [1.0, 3.0, 4.4], "optB88-vdW": [2.2, 3.9, 5.2], "RPBE": [2.6, 4.3, 5.5], "range": [1.6, 1.3, 1.1], "range_without_RPBE": [1.3, 1.1, 0.9]}}}, "in_rev-vdW-DF2": {"apart": {"CCH2OH*": "C to 3 Ru; O to 1 Ru", "O*": "O to 3 Ru", "CCHOH*": "C to 3 Ru; C to 1 Ru", "OH*": "O to 3 Ru"}, "along_the_path": {"before": {"eV_against_the_top_on_the_structures_mesh": -1.15, "parting_C2–H4_Å": 1.11, "forming_H4–O7_Å": 2.72, "bonded": "C to 3 Ru; O to 3 Ru"}, "top": {"eV_against_the_top_on_the_structures_mesh": 0.0, "parting_C2–H4_Å": 1.45, "forming_H4–O7_Å": 1.23, "bonded": "C to 3 Ru; O to 3 Ru"}, "after": {"eV_against_the_top_on_the_structures_mesh": -0.89, "parting_C2–H4_Å": 3.65, "forming_H4–O7_Å": 0.98, "bonded": "C to 3 Ru; C to 1 Ru; O to 3 Ru"}}, "at_the_top": {"bonds_to_the_slab_Å": {"C1–Ru(s)": [2.03, 2.05, 2.07], "O7–Ru(s)": [2.08, 2.1, 2.17]}, "own_bonds_Å": {"C1–C2": 1.44, "C2–H3": 1.1, "C2–O5": 1.38, "O5–H6": 0.98, "H4–O7": 1.23}, "bader_charge_e": -1.03, "bader_charges_e": {"C1": -0.51, "C2": 0.43, "H3": 0.08, "H4": 0.38, "O5": -1.03, "H6": 0.54, "O7": -0.92}, "work_function_eV": {"clean": 5.3, "with_it": 5.27}, "d_band_centre_of_the_bonded_atoms_when_clean_eV": -1.46, "largest_move_of_a_slab_atom_Å": 0.11, "wavenumbers_cm-1": "1547i 79 110 252 272 298 392 413 456 488 531 611 859 1047 1122 1152 1224 1251 1366 3009 3439", "structure_Å": "C1 0.00 0.00 1.29; C2 -0.36 0.05 2.68; H3 -0.33 -0.87 3.29; H4 -1.76 0.07 2.31; O5 -0.05 1.14 3.45; H6 0.10 1.90 2.84; O7 -2.65 0.02 1.46; Ru(s) 1.43 -0.87 0.08; Ru(s) 0.05 1.59 0.04; Ru(s) -1.38 -0.88 0.05; Ru(s) -4.05 -0.86 0.05; Ru(s) -2.70 1.54 0.05"}}, "run_times": ["a search for a fragment's poses with the learned potential PET-MAD (70 atoms): 384 s on 16 vCPUs (AMD EPYC).", "a search for a step's saddles with the learned potential PET-MAD (71 atoms): 531 s on 16 vCPUs (AMD EPYC).", "rev-vdW-DF2 search for a saddle and its ends in our DFT code, with the learned potential PET-MAD choosing the steps (71 atoms): 1,460 s on 16 vCPUs (AMD EPYC).", "rev-vdW-DF2 relaxation of a slab in our DFT code (64 atoms): 29 s on 16 vCPUs (AMD EPYC).", "rev-vdW-DF2 single point on a slab in our DFT code, with a search for lower electronic states, 3 runs (64 to 71 atoms): 16 to 405 s each on 16 vCPUs (AMD EPYC).", "r²SCAN+rVV10 single point on a slab in our DFT code, with a search for lower electronic states, 2 runs (64 to 71 atoms): 130 to 209 s each on 16 vCPUs (AMD EPYC).", "optB88-vdW single point on a slab in our DFT code, with a search for lower electronic states, 2 runs (64 to 71 atoms): 32 to 79 s each on 16 vCPUs (AMD EPYC).", "RPBE single point on a slab in our DFT code, with a search for lower electronic states, 2 runs (64 to 71 atoms): 24 to 48 s each on 16 vCPUs (AMD EPYC).", "searches for saddles and their ends with a learned potential, and not DFT (71 atoms): 18 s on one shared H100.", "rev-vdW-DF2 force constants of an adsorbate by finite differences in our DFT code, 2 runs (71 atoms): 307 to 518 s each on 16 vCPUs (AMD EPYC)."]}